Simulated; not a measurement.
{"formula": "CdIn2GeN4", "space_group": "I-42m", "property": "elastic stiffness", "method": {"name": "r²SCAN, from the stresses under strains of about 1% with the atoms relaxed, at 0 K", "program": "dft", "known_error": "In our tests of r²SCAN on semiconductors and insulators without moments, the bulk modulus was typically 6% from the measured one (167 crystals), and the shear modulus 4%, mostly too high (57)."}, "notes": ["The constants are the independent ones, in Voigt's notation, with x along a and y in the plane of a and b.", "The first three moduli are a polycrystal's, as Hill's means of Reuss's and Voigt's bounds, and they give the sound speeds and the Debye temperature. The hydrostatic bulk modulus is a single crystal's, in the limit of zero pressure. The minimum conductivity is Cahill's estimate of what vibrations alone would carry in the same solid fully disordered, at high temperature, and isn't the crystal's.", "An elastically stable crystal can still have unstable vibrations."], "caution": "The crystal's structure or ground state is in some doubt; see the notes after the results.", "structure": {"cell": {"a": 4.97, "c": 9.271}, "sites": [["Cd", "2a", 0, 0, 0], ["In", "4d", 0, 0.5, 0.25], ["Ge", "2b", 0, 0, 0.5], ["N", "8i", 0.2158, 0.2158, 0.3821]], "relaxed_in": "r²SCAN", "starting_structure": "a calculated one from the Alexandria database"}, "values": {"bulk_modulus_GPa": 150, "shear_modulus_GPa": 63.3, "young_modulus_GPa": 166, "poisson_ratio": 0.32, "elastically_stable": true, "elastic_constants_GPa": {"C11": 211, "C12": 122, "C13": 128, "C33": 178, "C44": 94.9, "C66": 88.3}, "density_g_per_cm3": 6.83, "hydrostatic_bulk_modulus_GPa": 150, "bulk_modulus_bounds_GPa": [150, 150], "shear_modulus_bounds_GPa": [56.2, 70.4], "universal_anisotropy_index": 1.3, "bulk_over_shear_modulus": 2.37, "young_moduli_along_x_y_z_GPa": [111, 111, 79.5], "linear_compressibilities_along_x_y_z_per_TPa": [1.9, 1.9, 2.89], "longitudinal_sound_speed_km_per_s": 5.86, "transverse_sound_speed_km_per_s": 3.04, "mean_sound_speed_km_per_s": 3.41, "debye_temperature_K": 418, "minimum_lattice_thermal_conductivity_W_per_m_K": 1.1}, "ground_state": {"method": "r²SCAN", "program": "dft", "energy_above_hull_meV_per_atom": 13, "magnetic_order": "none"}, "notes_on_the_results": {"notes": ["The remaining notes are on the crystal's structure and ground state.", "In r²SCAN, a gap as narrow as this crystal's is often half the real one, or less."]}, "run_times": {"this_property": ["r²SCAN relaxation in a fixed cell for the elastic constants (8 atoms, 14×14×14 k-mesh, 5 steps): 3.2 min on 16 vCPUs (Intel Xeon).", "r²SCAN relaxation in a fixed cell for the elastic constants (8 atoms, 14×14×14 k-mesh, 5 steps): 33 s on one H100 GPU.", "r²SCAN relaxation in a fixed cell for the elastic constants, 2 runs (8 atoms, 14×14×14 k-mesh, 5 steps): 6.6 to 9.2 min each on 4 vCPUs (Intel Xeon).", "Together these used 1.9 vCPU-hours and 33 s of an H100."]}}